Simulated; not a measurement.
{"formula": "CaMn2F6", "space_group": "P4_2/mnm", "property": "infrared spectrum", "method": {"name": "r²SCAN+U (U = 1.7 eV on Mn), from the harmonic vibrations at Γ and the Born charges, with those charges from Berry phases, and with the electronic permittivity in HSE06", "program": "dft", "known_error": "In our tests of r²SCAN on 200 measured infrared and Raman lines of 41 crystals, half of the frequencies were within 1.6% and nine in ten within 7%, soft ones worst, but no intensity was compared with a measurement; none of those tests was on a magnet."}, "notes": ["In our tests HSE06's electronic permittivity was 5% below the measured one in MnO, and 7 to 25% below PBEsol+U's in four oxides.", "By symmetry, the optical modes are 4A1g + 2B1g + 4B2g + 6Eg, seen in Raman spectra alone; 4A2u + 8Eu, seen in infrared spectra alone; and A1u + 2A2g + 5B1u + B2u, seen in neither.", "Only a few kinds of bond are examined in naming a mode's motion, so it may also stretch others.", "The lines are at their harmonic, transverse frequencies. Stability away from Γ wasn't calculated. Intensities are areas, averaged over directions and for a mole of the formula as it's written. A relative one has the largest as 100, and is null where symmetry forbids the line. Brackets give the direction of the field that is absorbed. Only the main shares of the kinetic energy are given.", "The remaining notes are on the crystal's structure and ground state.", "In our tests on five chlorides and bromides, the gap in r²SCAN with a U was up to 1.5 eV too narrow. We have tested no fluoride, whose gap may be several eV too narrow.", "r²SCAN+U can choose the wrong magnetic order, or give one to a crystal that really has none."], "caution": "Some of these results are doubtful; see the notes after them.", "values": {"infrared_active_lines": 12, "strongest_line_cm-1": 295, "its_intensity_km_per_mol": 763, "total_intensity_km_per_mol": 2345, "highest_polar_longitudinal_frequency_cm-1": 501, "lines": [{"frequency_cm-1": 44, "symmetry": "B1g", "relative_intensity": null, "raman_active": true, "kinetic_energy": "F 100%"}, {"frequency_cm-1": 81, "symmetry": "Eu (⊥ c)", "relative_intensity": 0, "raman_active": false, "kinetic_energy": "Ca 47%, F 28%, Mn 25%"}, {"frequency_cm-1": 90, "symmetry": "Eg", "relative_intensity": null, "raman_active": true, "kinetic_energy": "Mn 74%, F 26%"}, {"frequency_cm-1": 103, "symmetry": "A2g", "relative_intensity": null, "raman_active": false, "kinetic_energy": "F 100%"}, {"frequency_cm-1": 104, "symmetry": "A1u", "relative_intensity": null, "raman_active": false, "kinetic_energy": "F 100%"}, {"frequency_cm-1": 117, "symmetry": "Eu (⊥ c)", "relative_intensity": 8, "raman_active": false, "kinetic_energy": "F 87%"}, {"frequency_cm-1": 120, "symmetry": "B1u", "relative_intensity": null, "raman_active": false, "kinetic_energy": "Mn 52%, F 29%, Ca 19%"}, {"frequency_cm-1": 140, "symmetry": "Eg", "relative_intensity": null, "raman_active": true, "kinetic_energy": "F 83%, Mn 17%"}, {"frequency_cm-1": 152, "symmetry": "Eu (⊥ c)", "relative_intensity": 42, "raman_active": false, "kinetic_energy": "F 79%, Mn 17%"}, {"frequency_cm-1": 168, "symmetry": "B1g", "relative_intensity": null, "raman_active": true, "kinetic_energy": "F 100%"}, {"frequency_cm-1": 196, "symmetry": "B2g", "relative_intensity": null, "raman_active": true, "kinetic_energy": "Mn 65%, F 35%"}, {"frequency_cm-1": 196, "symmetry": "B2u", "relative_intensity": null, "raman_active": false, "kinetic_energy": "F 100%"}, {"frequency_cm-1": 202, "symmetry": "Eg", "relative_intensity": null, "raman_active": true, "kinetic_energy": "Mn 79%, F 21%"}, {"frequency_cm-1": 207, "symmetry": "Eu (⊥ c)", "relative_intensity": 0, "raman_active": false, "kinetic_energy": "Ca 40%, F 34%, Mn 26%"}, {"frequency_cm-1": 209, "symmetry": "B1u", "relative_intensity": null, "raman_active": false, "kinetic_energy": "F 43%, Ca 35%, Mn 22%"}, {"frequency_cm-1": 217, "symmetry": "A2g", "relative_intensity": null, "raman_active": false, "kinetic_energy": "F 100%"}, {"frequency_cm-1": 242, "symmetry": "Eg", "relative_intensity": null, "raman_active": true, "kinetic_energy": "F 97%", "motion": "stretches Mn–F"}, {"frequency_cm-1": 244, "symmetry": "A1g", "relative_intensity": null, "raman_active": true, "kinetic_energy": "Mn 88%"}, {"frequency_cm-1": 250, "symmetry": "A2u (∥ c)", "relative_intensity": 4, "raman_active": false, "kinetic_energy": "Ca 34%, Mn 33%, F 33%"}, {"frequency_cm-1": 262, "symmetry": "Eu (⊥ c)", "relative_intensity": 1, "raman_active": false, "kinetic_energy": "Mn 66%, Ca 24%"}, {"frequency_cm-1": 288, "symmetry": "Eg", "relative_intensity": null, "raman_active": true, "kinetic_energy": "F 89%", "motion": "stretches Mn–F"}, {"frequency_cm-1": 290, "symmetry": "Eu (⊥ c)", "relative_intensity": 2, "raman_active": false, "kinetic_energy": "F 73%, Ca 19%", "motion": "stretches Mn–F and Ca–F"}, {"frequency_cm-1": 295, "symmetry": "A2u (∥ c)", "relative_intensity": 100, "raman_active": false, "kinetic_energy": "F 62%, Mn 22%, Ca 16%", "motion": "stretches Mn–F"}, {"frequency_cm-1": 308, "symmetry": "A1g", "relative_intensity": null, "raman_active": true, "kinetic_energy": "F 92%", "motion": "stretches Mn–F"}, {"frequency_cm-1": 313, "symmetry": "B1u", "relative_intensity": null, "raman_active": false, "kinetic_energy": "F 100%", "motion": "stretches Mn–F"}, {"frequency_cm-1": 325, "symmetry": "B1u", "relative_intensity": null, "raman_active": false, "kinetic_energy": "F 71%, Mn 16%", "motion": "stretches Mn–F"}, {"frequency_cm-1": 334, "symmetry": "A2u (∥ c)", "relative_intensity": 8, "raman_active": false, "kinetic_energy": "F 65%, Ca 33%", "motion": "stretches Ca–F"}, {"frequency_cm-1": 343, "symmetry": "Eg", "relative_intensity": null, "raman_active": true, "kinetic_energy": "F 84%, Mn 16%", "motion": "stretches Mn–F"}, {"frequency_cm-1": 343, "symmetry": "A1g", "relative_intensity": null, "raman_active": true, "kinetic_energy": "F 99%", "motion": "stretches Ca–F and Mn–F"}, {"frequency_cm-1": 350, "symmetry": "Eu (⊥ c)", "relative_intensity": 58, "raman_active": false, "kinetic_energy": "F 78%", "motion": "stretches Mn–F and Ca–F"}, {"frequency_cm-1": 363, "symmetry": "Eu (⊥ c)", "relative_intensity": 83, "raman_active": false, "kinetic_energy": "F 68%, Ca 30%", "motion": "stretches Ca–F"}, {"frequency_cm-1": 364, "symmetry": "B2g", "relative_intensity": null, "raman_active": true, "kinetic_energy": "F 95%", "motion": "stretches Ca–F"}, {"frequency_cm-1": 438, "symmetry": "A1g", "relative_intensity": null, "raman_active": true, "kinetic_energy": "F 98%", "motion": "stretches Mn–F and Ca–F"}, {"frequency_cm-1": 438, "symmetry": "A2u (∥ c)", "relative_intensity": 0, "raman_active": false, "kinetic_energy": "F 97%", "motion": "stretches Mn–F"}, {"frequency_cm-1": 443, "symmetry": "B2g", "relative_intensity": null, "raman_active": true, "kinetic_energy": "F 71%, Mn 29%", "motion": "stretches Mn–F"}, {"frequency_cm-1": 463, "symmetry": "B1u", "relative_intensity": null, "raman_active": false, "kinetic_energy": "F 57%, Ca 32%", "motion": "stretches Ca–F and Mn–F"}, {"frequency_cm-1": 464, "symmetry": "B2g", "relative_intensity": null, "raman_active": true, "kinetic_energy": "F 99%", "motion": "stretches Mn–F"}]}, "structure": {"cell": {"a": 4.986, "c": 10.163}, "sites": [["Ca", "2a", 0, 0, 0], ["Mn", "4e", 0, 0, 0.3328], ["F", "4f", 0.3154, 0.3154, 0], ["F", "8j", 0.3001, 0.3001, 0.3259]], "relaxed_in": "r²SCAN+U (U = 1.7 eV on Mn)", "starting_structure": "a calculated one from the Alexandria database"}, "ground_state": {"method": "r²SCAN+U", "program": "dft", "energy_above_hull_meV_per_atom": 32, "magnetic_order": "antiferromagnetic"}, "notes_on_the_results": {"notes": ["The second strongest line, at 363 cm⁻¹, is 83% as strong as the strongest, so a small error could make them change places.", "The Born charges, as means over directions and each element's atoms, are 2.37 for Ca, 2.31 for Mn and −1.17 for F. A line's dipole needn't follow from the mean Born charges, since their principal values run from −1.58 to −0.72 for F."]}, "run_times": {"this_property": ["r²SCAN+U finite-difference Γ-point phonons with their ground state (18 atoms, 75 k-points, spin-polarised): 5.3 min on 16 vCPUs (Intel Xeon).", "r²SCAN+U single point with Berry-phase polarisation, 3 runs (18 atoms, 75 k-points, spin-polarised): 27 to 38 s each on 4 vCPUs (Intel Xeon), summing to 1.7 min.", "r²SCAN+U single point with Berry-phase polarisation, 10 runs (18 atoms, 75 k-points, spin-polarised): 9 to 37 s each on 16 vCPUs, summing to 3.6 min.", "HSE06 single point (18 atoms, 8 k-points, spin-polarised): 26 s on 16 vCPUs (Intel Xeon).", "HSE06 DFPT permittivity and Born charges with their ground state (18 atoms, 8 k-points, further k-points of its own for the field's response, spin-polarised): 5.8 min on 16 vCPUs (Intel Xeon).", "Together these used 4.2 vCPU-hours."]}}